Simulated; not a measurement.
{"formula": "C16H12ClNO2S", "space_group": "Cc", "property": "refractive index and optical absorption", "method": {"name": "r²SCAN+rVV10 by independent particles, moved to HSE06's gap, without excitons, local fields, phonons or spin–orbit coupling", "program": "dft", "known_error": "In our tests on three crystals of molecules or rare-gas atoms the refractive index was 6 to 9% too high, partly because their relaxed cells are denser than the measured ones."}, "notes": ["Local fields, which are strong in a molecule or a molecular ion, would lower the index most along its bonds, and can halve the birefringence, though they hardly changed a carbonate's.", "The onsets rest on HSE06's gap, which is too narrow in such crystals, and leave out excitons, which lower a real edge and so take back much of that error, or reverse it. In our two tests, that gap lay 0.3 and 0.4 eV above the measured edge of absorption.", "Coordinates of k are in the reciprocal axes of the conventional cell."], "caution": "The crystal's structure or ground state is in some doubt; see the notes after the results.", "values": {"refractive_index_at_long_wavelengths": 1.92, "electronic_permittivity": 3.68, "refractive_index_at_589_nm": 2.2, "refractive_index_at_589_nm_by_polarisation": {"along b": 1.94, "along a": 2.12, "along c": 2.51}, "birefringence_at_long_wavelengths": 0.348, "birefringence_at_589_nm": 0.568, "abbe_number": null, "onset_of_direct_absorption_at_1_per_μm_eV": 2.27, "onset_above_band_gap_eV": 0.13, "onset_of_direct_absorption_at_10_per_μm_eV": 2.29, "direct_absorption_at_589_nm_per_μm": 0, "efficiency_of_an_ideal_solar_cell_0.5_μm_thick_by_direct_absorption_percent": 12.6}, "structure": {"cell": {"a": 23.927, "b": 4.102, "c": 13.991, "beta": 89.79}, "sites": [["C", "4a", 0, 0.0142, 0], ["C", "4a", 0.005, 0.2313, 0.6564], ["C", "4a", 0.0295, 0.1648, 0.5676], ["C", "4a", 0.0352, 0.425, 0.7273], ["C", "4a", 0.0866, 0.2821, 0.5441], ["C", "4a", 0.0927, 0.4434, 0.2017], ["C", "4a", 0.1156, 0.4758, 0.6141], ["C", "4a", 0.1661, 0.0946, 0.2833], ["C", "4a", 0.2124, 0.3217, 0.3201], ["C", "4a", 0.2643, 0.144, 0.3462], ["C", "4a", 0.2801, 0.0375, 0.4349], ["C", "4a", 0.3327, 0.1205, 0.9353], ["C", "4a", 0.357, 0.133, 0.8466], ["C", "4a", 0.4221, 0.4409, 0.6095], ["C", "4a", 0.4465, 0.3744, 0.5209], ["C", "4a", 0.4513, 0.3811, 0.1772], ["H", "4a", 0.0193, 0.0671, 0.9316], ["H", "4a", 0.0893, 0.2647, 0.3328], ["H", "4a", 0.1585, 0.0932, 0.8368], ["H", "4a", 0.1786, -0.0214, 0.2166], ["H", "4a", 0.1967, 0.4437, 0.3841], ["H", "4a", 0.2213, 0.4936, 0.7661], ["H", "4a", 0.2546, 0.0791, 0.4978], ["H", "4a", 0.3522, 0.2198, 0.9986], ["H", "4a", 0.3801, 0.355, 0.6252], ["H", "4a", 0.3971, 0.2331, 0.8266], ["H", "4a", 0.4237, 0.2352, 0.468], ["H", "4a", 0.4331, 0.3237, 0.2463], ["O", "4a", 0.0158, 0.4878, 0.8062], ["O", "4a", 0.108, 0.2126, 0.4664], ["N", "4a", 0.113, 0.2601, 0.2719], ["S", "4a", 0.3149, 0.0468, 0.2627], ["Cl", "4a", 0.182, 0.402, 0.0793]], "relaxed_in": "r²SCAN+rVV10", "starting_structure": "a measured one from the Crystallography Open Database"}, "ground_state": {"method": "r²SCAN+rVV10", "program": "dft", "energy_above_hull_meV_per_atom": 259, "magnetic_order": "none"}, "notes_on_the_results": {"notes": ["Every transition is moved up by 0.72 eV, which makes the least direct gap 2.27 eV, as in HSE06. The band gap in HSE06 is 2.13 eV, and without phonons nothing is absorbed between the two.", "The transition across r²SCAN+rVV10's least direct gap, at a point near k = (0, 0.4, 0), is weak: its Kane energy 2|p|²/m is 0.12 eV, as a mean over polarisations. No transition at that point up to 3.0 eV higher has a mean Kane energy of 1 eV. But absorption is strong just above that gap, so the transition across the least direct gap doesn't describe the edge.", "The polarisations' onsets lie close together: their spread, from where one reaches 1 per μm to where all do, is 0.01 eV.", "Up to 9 eV, the mean ε₂, smoothed by 0.1 eV, has 6 peaks, of which the lowest in energy and the most prominent are 2.5 at 2.4 eV, 4.6 at 4.1 eV, 2.7 at 5.1 eV and 4.0 at 5.8 eV.", "The mean index doesn't rise from 656 nm to 486, where it is 2.08 and 1.59, so it has no Abbe number.", "Sunlight (AM1.5G) offers 11.8 mA/cm² above the band gap of 2.13 eV, of which a film 500 nm thick on a mirror, with no reflection at its front, absorbs 7.5 by direct transitions. With only the radiative loss of a perfect absorber with that gap, a film's efficiency would be 12.6%.", "The remaining notes are on the crystal's structure and ground state.", "In our tests on crystals of molecules, so narrow a gap in r²SCAN+rVV10 was typically 25 to 40% narrower than HSE06's, which may itself be too narrow."]}, "run_times": {"this_property": ["HSE06 single point with band energies (66 atoms, 20 k-points, bands at 3 k-points): 62 s on 32 vCPUs (Intel Xeon).", "r²SCAN+rVV10 single point with independent-particle optics (66 atoms, 40 k-points, 20-point k-mesh for the optics, 269 bands, k·p interpolation between the k-points): 2.0 min on 16 vCPUs (Intel Xeon).", "r²SCAN+rVV10 single point with independent-particle optics (66 atoms, 40 k-points, 1 k-point for the optics, 86 empty bands): 1.9 min on 16 vCPUs (Intel Xeon).", "Together these used 97 vCPU-minutes."]}}